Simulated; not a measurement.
{"formula": "NaAu2F7", "space_group": "C2/c", "property": "relaxed structure and formation energy", "method": {"name": "r²SCAN", "program": "our DFT code", "known_error": "On oxides and halides in our tests, it missed measured formation enthalpies by 0.07 eV per atom and volumes by 1% on average. Its competing phases and elements may have used any of our builds. Put on one zero, their energies agreed within 0.13 meV per atom in nine of ten, but about one magnetic run in fifty ended in another state."}, "notes": ["The values with spin–orbit coupling rest on a further run, with no atom moved. All the others leave it out. In our tests on six compounds, our DFT code and VASP differed by 0.01 eV per atom on average in the coupling's effect on the formation energy.", "The hull is built from a list of measured and predicted phases of these elements, in the same method. Most of those were relaxed by a learned potential and then loosely by DFT, which in a few left the potential's cell as it was.", "In our tests the cohesive energies of 22 transition metals missed by 0.4 eV per atom on average, and a compound carries its elements' errors in proportion.", "A label such as F1 counts that element's sites, in the structure's order.", "The formation energy is relative to bcc Na, fcc Au and F₂ molecules.", "In our tests on compounds of Rh, Ir, Pd, Pt or Au with oxygen or a halogen, the gap in r²SCAN was typically 30 to 50% narrower than HSE06's, which may itself be too wide.", "With spin–orbit coupling a gap in r²SCAN is usually too narrow, so it needn't be nearer the real one than the gap without."], "caution": "Some of these results are doubtful; see the notes after them.", "structure": {"cell": {"a": 9.884, "b": 8.882, "c": 7.543, "beta": 111.41}, "sites": [["Na", "4e", 0, 0.1905, 0.25], ["Au", "8f", 0.1865, 0.4389, 0.8799], ["F", "4e", 0, 0.6715, 0.25], ["F", "8f", 0.1329, -0.0356, -0.0095], ["F", "8f", 0.0848, 0.3973, 0.4424], ["F", "8f", 0.2074, 0.2255, 0.1761]], "relaxed_in": "r²SCAN", "before_relaxation": {"source": "a guess, made by putting other elements into another crystal's structure, and relaxing or resizing it with learned potentials", "space_group": "C2/c", "cell": {"a": 10.511, "b": 10.106, "c": 6.961, "beta": 123.69}, "sites": [["Na", "4e", 0, 0.1508, 0.25], ["Au", "8f", 0.1922, 0.3806, 0.8533], ["F", "4e", 0, 0.7217, 0.25], ["F", "8f", 0.1212, 0.0277, 0.0378], ["F", "8f", 0.129, 0.4838, 0.476], ["F", "8f", 0.2413, 0.2536, 0.2747]]}}, "values": {"formation_energy_eV_per_atom": -1.589, "energy_above_hull_meV_per_atom": 20, "cohesive_energy_eV_per_atom": 3.0, "band_gap_eV": 2.59, "gap_is_direct": false, "least_direct_gap_eV": 2.66, "density_g_per_cm3": 5.92, "volume_Å3_per_atom": 15.41, "magnetic_order": "none", "formation_energy_with_spin_orbit_eV_per_atom": -1.612, "band_gap_with_spin_orbit_eV": 2.42, "least_direct_gap_with_spin_orbit_eV": 2.47, "dimensions_of_bonding": 3, "is_polar": false, "nearest_neighbours_Å": {"Au–F": 1.9, "Na–F": 2.27}, "neighbours": {"Na": "6 F (2 at 2.27, 2 at 2.30 and 2 at 2.33 Å) [NaF₆ octahedron, angles 74 to 106°]", "Au": "4 F at 1.90 to 2.00 Å [AuF₄ square]", "F1": "2 Au at 2.00 Å (121° apart)", "F2": "1 Au at 1.90 Å and 1 Na at 2.27 Å", "F3": "1 Au at 1.92 Å and 1 Na at 2.30 Å", "F4": "1 Au at 1.93 Å and 1 Na at 2.33 Å"}, "shortest_distances_of_other_pairs_Å": {"Au–Au": 3.49, "Na–Au": 3.72}, "lowest_mixture_of_other_formulas": [{"formula": "NaAuF4", "space_group": "I4/mcm", "share_of_atoms": 0.6, "formation_energy_eV_per_atom": -1.915, "structure_is_from": "the Materials Project"}, {"formula": "AuF3", "space_group": "P6_122", "share_of_atoms": 0.4, "formation_energy_eV_per_atom": -1.152, "structure_is_from": "the Materials Project"}], "energy_above_that_mixture_meV_per_atom": 20}, "notes_on_the_results": {"notes": ["DFT reaches this structure both by itself and after a learned potential has taken the relaxation's first steps. No distortion of lower symmetry was looked for, except any that an order of spins or orbitals brings, so the crystal may be unstable against one.", "The crystal's relaxation moved far from the starting structure.", "Through its 6 F, Na shares corners with 6 Au. Through its 4 F, Au shares corners with 3 Na and 1 Au (Au–F–Au 121°).", "No moments survive from a start with parallel spins.", "The band gap is indirect, from the zone-boundary point k = (0.5, 0.5, −0.5) to Γ. The least direct gap lies at a point near k = (0.21, 0, −0.11). Here k is in the reciprocal axes of the conventional cell."]}, "run_times": {"relaxation_and_ground_state": ["The learned potential PET-MAD, first guess at the structure, which DFT may not use (20 atoms): 13 s on 4 vCPUs (Intel Xeon).", "Our DFT code, r²SCAN single point, 3 runs (20 atoms): from 11 s (18 k-points) to 37 s (36 k-points, spin-polarised) on 4 vCPUs (Intel Xeon), summing to 85 s.", "Our DFT code, r²SCAN single point (20 atoms, 147 k-points): 7 s on 16 vCPUs (AMD EPYC).", "Our DFT code, r²SCAN relaxation, 3 runs (20 atoms): from 8 s (45 k-points, 2 steps) to 34 s (36 k-points, 14 steps) on 16 vCPUs (Intel Xeon), summing to 55 s.", "Our DFT code, r²SCAN relaxation (20 atoms, 18 k-points, 2 steps): 18 s on 4 vCPUs (Intel Xeon).", "Our DFT code, r²SCAN single point with band energies, 2 runs (20 atoms, 45 k-points): 8 s (bands at 79 k-points) and 9 s (bands at 29 k-points) on 16 vCPUs.", "Our DFT code, r²SCAN+SOC single point with band energies, 2 runs (20 atoms, 18 k-points): 10 s (bands at 12 k-points) and 15 s (with a search for the band edges over many further k-points) on 16 vCPUs (Intel Xeon).", "Together these used 35 vCPU-minutes."]}}